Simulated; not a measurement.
{"fragment": "POF3", "formula": "POF3", "face": "Pt(111)", "about": "Part of a network of reactions for the thermal atomic layer deposition of Pt on itself. The slab was cut from the crystal at rev-vdW-DF2's lattice (a = 3.954 Å), and is 6.8 Å thick, with its lowest 50% of atoms held. In rev-vdW-DF2's tests of this slab with Cl, CO and an adatom, a finer k-mesh than the energies' moved an energy of adsorption by up to 0.02 eV (1.5%), a wider cell (where the site was the same) by 0.03 eV (1.7%), and more held layers by 0.04 eV (2.7%), where the percentages are of those energies' mean size.", "method": "Plane-wave PAW DFT. rev-vdW-DF2 made the structures and vibrations, from starts that learned potentials proposed, and r²SCAN+rVV10, optB88-vdW and RPBE are single points on those structures. optB88-vdW is close kin to rev-vdW-DF2, so their agreement shows little, and RPBE has no dispersion, so it binds large fragments too weakly. A star marks what is adsorbed. Each fragment is alone in its cell on a clean face, where a film that grows is crowded and rough. Energies are electronic, with no zero-point energy unless they say so. The slab is Pt76, with its lowest 38 atoms held, in a cell of 1.29 nm² by 25 Å, with a dipole correction. Its k-mesh is 2×2 shifted for structures and 3×3 shifted for energies, which are extrapolated from a Gaussian smearing of 0.2 eV. Each energy had a search for lower electronic states. rev-vdW-DF2's also tested for a magnet, and the other methods have spin only where it found one. Free molecules and solids were relaxed in rev-vdW-DF2 too, in cells and meshes of their own, and each method has one cutoff for them and the slab. Atoms count as bonded within 1.22 times the sum of their covalent radii plus 0.1 Å, and hollows of different stacking aren't told apart. Wavenumbers are with the slab held still, so by the reduced mass the stretch of a bond to one of its atoms is too low, by up to about half where that atom is much the lighter.", "search": "The learned potential PET-MAD relaxed 112 starts, which were made by docking it at random sites. It then tried 96 changes to the lowest. Another learned potential relaxed 144 more starts. DFT relaxed 5 of the proposed structures.", "known_errors": ["Against 9 binding energies of H, O and small molecules on Ru, Rh and Ir, derived from measurements, the mean absolute error was 0.33 eV (29% of the mean size) in rev-vdW-DF2, 0.49 (43%) in r²SCAN+rVV10, 0.33 (29%) in optB88-vdW and 0.29 (25%) in RPBE. In rev-vdW-DF2, all of them were too strong. RPBE's error is mostly that of NH₃ and two alkanes, which it binds too weakly or not at all. In rev-vdW-DF2, 7 differences between them of over 0.2 eV (0.61 on average) were 25% off, and 100% had the right sign. So rev-vdW-DF2 missed our pass mark (0.2 eV and 25%, with differences under 50% off and 85% right in sign). Trends between faces are barely tested. No measured case had a halogen, a precursor or a large ligand, or was on Mo or a compound.", "A random 75 early fragments were searched again, about three times as hard and from another seed. In rev-vdW-DF2 that found a state over 0.1 eV lower (3% of a mean formation energy) in 6 of them, by at most 0.8 eV. The larger ones among them had had about 50 to 65 starts on PET-MAD, where later ones have 112."], "first_starts_that_became_something_else_on_PET-MAD": {"PF2O* + F*": 29}, "adsorption_energy_eV": {"reaction": "POF3(g) → POF3*", "rev-vdW-DF2": -0.3, "r²SCAN+rVV10": -0.46, "optB88-vdW": -0.38, "RPBE": 0.2, "range": "0.66 eV, 197% of their mean size (0.16 eV without RPBE)", "signs": "differ, but only by RPBE's"}, "formation_energy_eV": {"reaction": "H2O(g) + PH3(g) + 3 HF(g) → POF3* + 4 H2(g)", "rev-vdW-DF2": -2.04, "r²SCAN+rVV10": -2.5, "optB88-vdW": -2.3, "RPBE": -1.03, "range": "1.47 eV, 75% of their mean size (0.46 eV without RPBE)", "signs": "agree"}, "desorption": {"about": "Whole, by detailed balance with an ideal gas, assuming that every collision sticks with no barrier, on 15 sites a nm². It may react sooner. The adsorbate's atoms vibrate harmonically on a rigid slab, with imaginary modes and those under 50 cm⁻¹ raised to that, which understates the entropy of what is loosely bound.", "°C": [200, 300, 400], "rev-vdW-DF2_zero_point_change_on_adsorbing_eV": 0.02, "free_energy_of_adsorption_at_10_Pa_eV": {"rev-vdW-DF2": [0.83, 1.05, 1.27], "r²SCAN+rVV10": [0.67, 0.89, 1.1], "optB88-vdW": [0.75, 0.97, 1.19]}, "log10_rate_constant_per_s": {"rev-vdW-DF2": [12.8, 13.1, 13.3], "r²SCAN+rVV10": [11.0, 11.7, 12.1], "optB88-vdW": [11.9, 12.4, 12.7], "range": [1.8, 1.4, 1.2]}, "unbound_at_this_structure_or_too_weakly_bound_for_a_rate_in": ["RPBE"]}, "in_rev-vdW-DF2": {"bonded": "no bond to the slab", "bonds_to_the_slab_Å": "none, and the nearest contact is 2.69 Å", "own_bonds_Å": {"O1–P2": 1.46, "P2–F3": 1.54, "P2–F4": 1.54, "P2–F5": 1.54}, "bader_charge_e": -0.01, "bader_charges_e": {"O1": -1.41, "P2": 3.77, "F3": -0.79, "F4": -0.79, "F5": -0.78}, "work_function_eV": {"clean": 5.95, "with_it": 5.45}, "largest_move_of_a_slab_atom_Å": 0.01, "wavenumbers_cm-1": "10 17 28 43 44 59 311 314 429 434 450 812 938 942 1313", "structure_Å": "O1 0.00 0.00 2.70; P2 -0.05 -1.18 3.55; F3 1.11 -2.19 3.42; F4 -1.28 -2.10 3.41; F5 -0.05 -0.91 5.07"}, "run_times": ["a search for a fragment's poses with the learned potential PET-MAD (81 atoms): 448 s on 16 vCPUs (AMD EPYC).", "relaxations with a learned potential, and not DFT (81 atoms): 26 s on one shared H100.", "rev-vdW-DF2 relaxation of a slab, 6 runs (76 to 81 atoms): 85 to 446 s each on 16 vCPUs (AMD EPYC, Intel Xeon).", "rev-vdW-DF2 single point on a slab, with a search for lower electronic states, 3 runs (76 to 81 atoms): 26 to 1,391 s each on 16 vCPUs (AMD EPYC, Intel Xeon).", "r²SCAN+rVV10 single point on a slab, with a search for lower electronic states, 2 runs (76 to 81 atoms): 201 to 261 s each on 16 vCPUs (AMD EPYC).", "optB88-vdW single point on a slab, with a search for lower electronic states, 2 runs (76 to 81 atoms): 106 to 113 s each on 16 vCPUs (AMD EPYC, Intel Xeon).", "RPBE single point on a slab, with a search for lower electronic states, 2 runs (76 to 81 atoms): 67 to 88 s each on 16 vCPUs (AMD EPYC, Intel Xeon).", "rev-vdW-DF2 force constants of an adsorbate by finite differences in the DFT code (81 atoms): 1,061 s on 16 vCPUs (Intel Xeon)."]}